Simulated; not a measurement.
{"formula": "Ba6AgTe2I3", "space_group": "C2/m", "property": "band gap", "method": {"name": "HSE06, without phonons or spin–orbit coupling", "program": "dft", "known_error": "In our tests HSE06 left no gap in two magnets that are measured to have one of about 1 eV or more."}, "notes": ["The calculation keeps the crystal's symmetry, so it could miss a gap that needs orbitals or charges to order, or atoms to pair.", "The remaining notes are on the crystal's structure and ground state.", "r²SCAN+rVV10 can give a metal moments that are too large, or that the real one lacks, and can choose the wrong order."], "structure": {"cell": {"a": 8.617, "b": 14.889, "c": 8.512, "beta": 109.64}, "sites": [["Ag", "2a", 0, 0, 0], ["Ba", "4i", 0.244, 0, 0.7675], ["Ba", "8j", 0.2358, 0.161, 0.2256], ["Te", "4g", 0, 0.3348, 0], ["I", "2d", 0, 0.5, 0.5], ["I", "4h", 0, 0.1754, 0.5]], "relaxed_in": "r²SCAN+rVV10", "starting_structure": "a calculated one from the Alexandria database"}, "values": {"band_gap_eV": 0.0, "sizes_of_the_largest_moments_within_atomic_spheres_μB": {"Ag": 0.21, "Ba": 0.1}}, "ground_state": {"method": "r²SCAN+rVV10", "program": "dft", "energy_above_hull_meV_per_atom": 22, "band_gap_eV": 0.0, "band_gap_with_spin_orbit_eV": 0.0, "magnetic_order": "antiferromagnetic"}, "run_times": {"this_property": ["HSE06 single point with band energies (24 atoms, 9 k-points, bands at 9 k-points, spin-polarised): 3.3 min on 32 vCPUs (Intel Xeon).", "PBEsol+U single point (24 atoms, 3 k-points, spin-polarised): 33 s on 4 vCPUs (Intel Xeon).", "HSE06 single point (24 atoms, 9 k-points, spin-polarised): 41 s on 32 vCPUs (Intel Xeon).", "Together these used 2.2 vCPU-hours."]}}